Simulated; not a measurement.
{"material": "amorphous SiO₂/largely crystalline HfO₂ with an oxide layer of Ga, at 3.6×10¹⁴ cations/cm²", "family": "thinner and thicker dipole layers between amorphous silica and largely crystalline hafnia", "design": {"dopant": "Ga", "codopant": null, "share": 50, "cations": 4}, "added_cations_1e14_per_cm2": {"Ga": 3.63}, "method": "Learned potentials made this structure. NEP89 quenched the two films, and PET-MAD relaxed them, and then, with every mass set to 25 u, melted the middle of the stack at 5000 K, held it at 3200 K for 4.5 ps, cooled it to 1400 K in 9 ps and then to 100 K, and relaxed it. r²SCAN at 500 eV (PAW, Γ point, dipole correction) then relaxed it for up to 12 steps, towards 0.12 eV/Å. Atoms tagged 0 stayed where the potentials put them, and those tagged 2 moved as one body. The undoped stacks' and crystalline oxides' values were calculated beforehand in the DFT code, with the same PAW files. A threshold shift is the vacuum step of a blank, which is the same stack with a layer of HfO₂, less this stack's. The blank's layer has as many cations as this one. What HSE06 adds to the blank is taken from a blank with eight. No cell was tested for whether bonds still join the silica to the hafnia.", "check_against_measurements": "At this dose the method failed its check. With La, Al and Y, mean shifts from the blank were 0.165 V off, where predicting no shift gives 0.166, though the three came out in the measured order. From the stack with no layer, which wasn't the check's zero, they were 0.05 V off. The measured values were interpolated or scaled from other doses, and the other elements and quantities are unchecked at this one. No measured shift was compared for Ga.", "limits": "There is no silicon channel, gate metal or fixed charge, and the layer was put at the interface by hand. The potentials have no explicit long-range electrostatics. PET-MAD's energies favour large dipoles more than r²SCAN's do, so it probably exaggerates differences between layers. The slab's free faces can set its gap. The melt's height is fixed by an assumed volume for each oxide, which the added thickness mostly repeats.", "note": "This is one small glass. Its step scatters from glass to glass by 0.6 to 1.2 V, depending on the layer, so only the mean of many is a prediction. A state's shares are as the DFT code divides it among the atoms, and another division would give other shares.", "zero_of_the_shifts": "The blank only adds HfO₂ to HfO₂, which should shift nothing, yet its vacuum step lies 0.21 ± 0.05 V from that of the stack with no layer, for an unknown cause. So the zero of these shifts is unsure by about that much, and those from the blank were mostly more negative than the measured ones.", "threshold_shift_of_all_cells_V": {"mean": 0.1, "standard_error": 0.074, "cells": 126, "mean_from_the_stack_with_no_layer": 0.311}, "r2SCAN": {"vacuum_step_hafnia_less_silica_eV": -2.529, "slab_gap_eV": 3.946, "highest_filled_state_shares": {"O": 0.95, "Si": 0.03, "Hf": 0.0, "Ga": 0.02}, "lowest_empty_state_shares": {"O": 0.4, "Si": 0.0, "Hf": 0.6, "Ga": 0.0}, "threshold_shift_V": 1.306, "largest_force_left_eV_per_angstrom": 0.042, "dopants": {"Ga": {"effective_coordination_number": 3.78, "oxygen_bond_angstrom": 1.846, "share_of_its_oxygens_on_Si": 0.67, "share_of_its_oxygens_on_Hf": 0.25}}, "Si_O_Si_bridges": 43, "oxygens_on_one_Si": 10, "O_O_bonds": 0}, "structure_from_the_learned_potentials": {"cell_angstrom": [10.5, 10.5, 28.0], "elements": "O O Si O Si O Si O O O O Si O Si O O Si O O O O O O Si O O O O Si O O O Si Si Si O O Si O O Si O Si O O Si Si O O Si O Si Si O Si Si O O O O O O O O O O O Si O O Si Si Hf O O Hf O Hf Hf O O O O O O Hf O Hf O O O O O Hf Hf O Hf Hf O O Hf Hf O O Hf Hf Hf O O Hf O Hf O O O O O O Hf Hf O O O Hf O Hf O O O O O O O O O O O O Hf O O O Hf Hf O Ga Ga Ga O O O Ga O O", "tags": "1110001100010010101011111100111101111010010011000101000010111001101101012222221122122222112122221221112112112121112222121212112111211111211211211111111111", "positions_angstrom": [[7.807, 3.274, 10.47], [3.58, 5.401, 10.138], [0.38, 6.038, 11.128], [10.055, 2.446, 9.275], [4.059, 4.326, 6.325], [10.076, 6.903, 8.117], [4.575, 5.535, 11.406], [9.454, 0.596, 12.865], [9.13, 8.247, 6.238], [6.52, 6.773, 8.08], [8.006, 0.011, 6.17], [4.536, 8.389, 11.301], [5.602, 4.932, 6.259], [1.937, 6.441, 6.017], [1.078, 7.105, 10.07], [5.473, 0.71, 6.907], [6.814, 5.448, 14.06], [7.048, 4.171, 8.312], [7.256, 6.565, 12.91], [9.766, 10.467, 8.023], [9.074, 0.205, 10.386], [3.009, 8.814, 11.066], [4.404, 0.906, 10.612], [3.019, 1.333, 9.814], [5.091, 3.242, 9.577], [9.692, 6.787, 11.956], [3.003, 5.303, 5.479], [2.064, 6.485, 7.642], [8.343, 10.475, 11.78], [8.605, 1.832, 14.809], [2.631, 2.923, 9.985], [3.983, 4.502, 12.518], [3.913, 1.186, 6.751], [8.21, 7.394, 11.883], [6.523, 3.966, 9.819], [5.365, 8.198, 9.931], [1.417, 5.386, 12.148], [9.46, 9.825, 6.533], [6.071, 5.194, 10.806], [7.665, 1.368, 8.365], [1.809, 9.397, 6.274], [7.845, 7.53, 10.276], [6.841, 5.403, 7.256], [6.835, 9.361, 8.283], [8.237, 8.966, 12.342], [9.433, 3.396, 10.56], [6.793, 7.977, 9.139], [0.389, 10.054, 5.749], [3.007, 0.001, 6.042], [5.332, 0.568, 11.939], [3.948, 2.685, 6.033], [3.65, 4.008, 9.33], [1.074, 7.456, 8.477], [0.328, 6.162, 5.712], [9.141, 1.09, 9.039], [9.542, 6.713, 6.59], [4.544, 6.977, 12.082], [3.537, 4.511, 7.806], [5.211, 9.486, 12.269], [5.094, 1.446, 13.245], [10.116, 4.827, 10.309], [3.166, 1.264, 8.197], [1.465, 8.93, 7.837], [9.526, 2.998, 12.148], [3.478, 4.42, 17.432], [2.218, 7.992, 5.512], [0.754, 9.187, 12.361], [9.585, 2.139, 13.543], [8.254, 5.712, 6.477], [1.774, 0.411, 10.317], [6.946, 0.243, 7.413], [1.993, 9.939, 11.639], [10.077, 9.067, 22.084], [3.074, 2.57, 20.515], [8.322, 4.974, 22.51], [8.326, 1.159, 20.995], [10.072, 2.572, 20.512], [4.824, 1.159, 20.998], [4.899, 5.826, 16.824], [8.277, 1.418, 18.916], [3.074, 7.817, 20.499], [1.325, 10.211, 22.516], [8.294, 6.695, 18.881], [8.328, 10.216, 22.516], [10.076, 5.29, 20.696], [6.576, 9.068, 22.088], [6.574, 0.044, 20.706], [1.327, 6.405, 20.978], [6.498, 9.65, 16.671], [6.51, 1.608, 16.767], [4.822, 10.215, 22.521], [1.308, 0.047, 14.969], [10.08, 7.818, 20.496], [3.076, 3.823, 22.097], [6.575, 3.826, 22.092], [8.323, 2.53, 22.468], [2.932, 2.779, 18.373], [10.074, 3.824, 22.094], [10.077, 0.044, 20.7], [8.615, 9.154, 18.003], [4.911, 0.25, 17.256], [8.157, 5.531, 17.036], [4.827, 2.528, 22.472], [0.589, 2.508, 14.011], [6.75, 8.313, 18.332], [1.326, 1.158, 20.994], [10.054, 2.397, 18.408], [1.448, 6.658, 18.857], [1.325, 7.769, 22.454], [10.079, 7.82, 18.405], [1.326, 4.968, 22.512], [1.572, 5.482, 16.949], [3.109, 1.527, 16.834], [4.965, 9.387, 18.742], [6.575, 5.291, 20.69], [8.328, 7.775, 22.45], [6.571, 2.57, 20.511], [3.077, 5.288, 20.698], [3.16, 8.099, 18.377], [8.326, 6.408, 20.976], [3.098, 6.887, 16.771], [4.827, 4.972, 22.512], [8.652, 3.735, 17.884], [3.075, 9.066, 22.086], [1.4, 1.34, 18.853], [8.286, 0.285, 16.21], [1.321, 2.525, 22.469], [4.784, 6.784, 18.776], [3.155, 3.017, 14.278], [4.835, 1.739, 18.798], [6.577, 7.821, 20.498], [1.153, 9.078, 18.115], [1.067, 3.722, 17.941], [2.678, 0.459, 12.681], [5.424, 5.766, 14.907], [1.633, 5.207, 15.083], [4.829, 7.774, 22.45], [9.214, 9.444, 15.146], [6.768, 2.727, 18.347], [3.075, 0.042, 20.703], [10.108, 6.339, 17.0], [6.275, 4.493, 17.568], [4.826, 6.407, 20.977], [1.549, 0.159, 16.95], [8.051, 5.334, 15.113], [2.198, 4.52, 13.516], [4.9, 3.2, 13.511], [2.132, 1.506, 14.012], [3.305, 9.54, 16.873], [6.661, 6.964, 16.906], [6.941, 0.732, 11.636], [10.454, 9.734, 13.877], [6.53, 3.974, 13.456], [10.09, 0.975, 17.001]]}, "structure_after_r2SCAN": {"cell_angstrom": [10.5, 10.5, 28.0], "elements": "O O Si O Si O Si O O O O Si O Si O O Si O O O O O O Si O O O O Si O O O Si Si Si O O Si O O Si O Si O O Si Si O O Si O Si Si O Si Si O O O O O O O O O O O Si O O Si Si Hf O O Hf O Hf Hf O O O O O O Hf O Hf O O O O O Hf Hf O Hf Hf O O Hf Hf O O Hf Hf Hf O O Hf O Hf O O O O O O Hf Hf O O O Hf O Hf O O O O O O O O O O O O Hf O O O Hf Hf O Ga Ga Ga O O O Ga O O", "tags": "1110001100010010101011111100111101111010010011000101000010111001101101012222221122122222112122221221112112112121112222121212112111211111211211211111111111", "positions_angstrom": [[7.874, 3.389, 10.472], [3.657, 5.513, 10.129], [0.483, 6.088, 11.099], [10.055, 2.446, 9.275], [4.059, 4.326, 6.325], [10.076, 6.903, 8.117], [4.679, 5.683, 11.372], [9.642, 0.813, 12.891], [9.13, 8.247, 6.238], [6.52, 6.773, 8.08], [8.006, 0.011, 6.17], [4.632, 8.49, 11.331], [5.602, 4.932, 6.259], [1.937, 6.441, 6.017], [1.167, 7.168, 10.064], [5.473, 0.71, 6.907], [7.105, 5.784, 14.078], [7.048, 4.171, 8.312], [7.401, 6.743, 12.793], [9.766, 10.467, 8.023], [9.173, 0.258, 10.412], [3.103, 8.886, 11.078], [4.534, 0.99, 10.554], [3.105, 1.407, 9.81], [5.132, 3.35, 9.657], [9.823, 6.893, 11.897], [3.003, 5.303, 5.479], [2.064, 6.485, 7.642], [8.51, 10.622, 11.848], [9.098, 2.327, 14.775], [2.699, 2.991, 9.995], [4.152, 4.637, 12.497], [3.913, 1.186, 6.751], [8.382, 7.575, 11.818], [6.575, 4.058, 9.835], [5.394, 8.191, 9.949], [1.499, 5.444, 12.145], [9.46, 9.825, 6.533], [6.17, 5.333, 10.78], [7.665, 1.368, 8.365], [1.809, 9.397, 6.274], [7.932, 7.687, 10.244], [6.841, 5.403, 7.256], [6.835, 9.361, 8.283], [8.445, 9.107, 12.384], [9.505, 3.501, 10.462], [6.793, 7.977, 9.139], [0.389, 10.054, 5.749], [3.007, 0.001, 6.042], [5.458, 0.712, 11.903], [3.948, 2.685, 6.033], [3.697, 4.098, 9.35], [1.074, 7.456, 8.477], [0.328, 6.162, 5.712], [9.141, 1.09, 9.039], [9.542, 6.713, 6.59], [4.629, 7.088, 12.128], [3.537, 4.511, 7.806], [5.345, 9.621, 12.232], [5.225, 1.707, 13.141], [10.228, 4.914, 10.211], [3.166, 1.264, 8.197], [1.465, 8.93, 7.837], [9.649, 3.211, 12.054], [4.078, 5.295, 17.396], [2.218, 7.992, 5.512], [0.948, 9.37, 12.528], [9.93, 2.407, 13.4], [8.254, 5.712, 6.477], [1.87, 0.521, 10.401], [6.946, 0.243, 7.413], [2.157, 10.038, 11.684], [10.723, 10.038, 22.024], [3.719, 3.54, 20.455], [8.968, 5.944, 22.451], [8.972, 2.13, 20.936], [10.717, 3.543, 20.452], [5.47, 2.13, 20.939], [5.487, 6.666, 16.802], [8.924, 2.334, 18.863], [3.72, 8.788, 20.439], [1.971, 11.182, 22.456], [8.921, 7.57, 18.8], [8.974, 11.187, 22.457], [10.721, 6.261, 20.636], [7.222, 10.039, 22.028], [7.22, 1.015, 20.646], [1.973, 7.376, 20.919], [7.064, 10.468, 16.682], [7.129, 2.437, 16.77], [5.468, 11.186, 22.461], [1.703, 0.504, 15.026], [10.726, 8.789, 20.436], [3.722, 4.794, 22.037], [7.22, 4.797, 22.032], [8.969, 3.501, 22.408], [3.55, 3.66, 18.331], [10.719, 4.795, 22.034], [10.722, 1.015, 20.64], [9.183, 10.057, 18.082], [5.504, 1.124, 17.263], [8.756, 6.386, 16.888], [5.472, 3.499, 22.412], [0.999, 2.767, 13.644], [7.309, 9.139, 18.274], [1.971, 2.129, 20.934], [10.686, 3.308, 18.336], [2.043, 7.567, 18.79], [1.971, 8.74, 22.394], [10.672, 8.695, 18.327], [1.971, 5.938, 22.452], [2.161, 6.314, 16.83], [3.727, 2.361, 16.856], [5.546, 10.286, 18.739], [7.221, 6.262, 20.631], [8.974, 8.746, 22.39], [7.216, 3.541, 20.452], [3.723, 6.259, 20.638], [3.734, 8.973, 18.296], [8.972, 7.379, 20.917], [3.672, 7.732, 16.694], [5.472, 5.943, 22.453], [9.279, 4.62, 17.765], [3.721, 10.037, 22.027], [2.014, 2.258, 18.814], [8.864, 1.023, 16.332], [1.967, 3.496, 22.409], [5.432, 7.722, 18.711], [3.421, 3.254, 14.344], [5.47, 2.658, 18.77], [7.223, 8.792, 20.438], [1.75, 9.985, 18.101], [1.694, 4.642, 17.934], [2.991, 0.494, 12.681], [5.814, 6.33, 14.917], [2.12, 5.662, 15.053], [5.475, 8.745, 22.39], [9.676, 9.994, 15.397], [7.403, 3.623, 18.29], [3.721, 1.013, 20.643], [10.711, 7.228, 16.871], [6.895, 5.402, 17.592], [5.472, 7.378, 20.917], [2.143, 1.015, 16.905], [8.42, 5.849, 15.057], [2.387, 4.703, 13.522], [5.144, 3.453, 13.533], [2.53, 1.742, 13.84], [3.914, 10.394, 16.826], [7.27, 7.815, 16.783], [7.092, 0.855, 11.706], [10.791, 10.095, 14.018], [6.74, 4.251, 13.704], [10.722, 1.866, 16.953]]}, "run_times": ["melt and quench of 2 cells with the learned potential PET-MAD, 64 runs (154 atoms): 1,950 to 4,652 s each on 4 vCPUs (AMD EPYC, Intel Xeon).", "r²SCAN relaxation, 128 runs (154 atoms): 86 to 663 s each on 16 vCPUs (AMD EPYC, Intel Xeon).", "HSE06 single point, 4 runs (154 atoms): 330 to 685 s each on 16 vCPUs (AMD EPYC, Intel Xeon)."]}